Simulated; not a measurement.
{"formula": "Zn4TeSe3", "space_group": "R3m", "property": "doping limits", "method": {"name": "r²SCAN+rVV10 supercells of the charged native defects, at one k-point, corrected for their size, and set against HSE06's band edges", "program": "VASP 6.6.1, with our DFT code for the band edges and the permittivity, and pydefect 0.10.1 for the correction", "known_error": "Where two crystals' limits differed by 0.75 eV or more, the one with the lower value had reached the higher measured carrier density in 26 of 26 p-type pairs, mostly against three oxides, and 36 of 47 n-type ones, and in wide gaps the limits can be too hopeful by 0.7 eV or more."}, "notes": ["A limit is the Fermi level at which the first of these native defects costs nothing, and says nothing of whether a dopant dissolves or is shallow.", "The remaining notes are on the crystal's structure and ground state.", "Without spin–orbit coupling, a narrow gap in r²SCAN+rVV10 of a compound of Sb, Te, Hg or Tl can be too wide as well as too narrow.", "With spin–orbit coupling a gap in r²SCAN+rVV10 is usually too narrow, so it needn't be nearer the real one than the gap without."], "caution": "Some of these results are doubtful; see the notes after them.", "values": {"host_band_gap_eV": 1.52, "p_type_limit_above_valence_band_eV": -0.87, "n_type_limit_below_conduction_band_eV": -0.1, "growth_for_these_limits": "the best for each doping", "are_only_lower_bounds": true}, "structure": {"cell": {"a": 4.07, "c": 39.843}, "sites": [["Zn", "3a", 0, 0, 0], ["Zn", "3a", 0, 0, 0.2418], ["Zn", "3a", 0, 0, 0.4943], ["Zn", "3a", 0, 0, 0.7469], ["Te", "3a", 0, 0, 0.3077], ["Se", "3a", 0, 0, 0.061], ["Se", "3a", 0, 0, 0.5557], ["Se", "3a", 0, 0, 0.8083]], "relaxed_in": "r²SCAN+rVV10", "starting_structure": "a calculated one from the Alexandria database"}, "ground_state": {"method": "r²SCAN+rVV10", "program": "our DFT code", "energy_above_hull_meV_per_atom": 23, "magnetic_order": "none"}, "notes_on_the_results": {"notes": ["The limits are from vacancies of Zn, Te and Se; interstitial Zn, Te and Se; the antisites Se on Zn, Te on Zn, Zn on Se and Zn on Te. Of the sites of Zn, only three were calculated. Net charges are in brackets, with any spin. With its electrons paired, each is taken at its usual charges, or, if it has none, at growing charges of both signs, up to one that is too great for it, and beyond 4 only as far as its ions' full charges lead. Unpaired electrons are tried where one of those states has a level for them. A listed state needn't be the defect's stable one anywhere in the gap, and at a high charge may include carriers that the host traps beside it. The supercell has 56 atoms, and its images lie 10.8 Å apart. There, at one mean-value k-point, away from Γ, VASP relaxed 83 defect structures with PBEsol, and then, with r²SCAN+rVV10, each defect's best at each charge that it held. A relaxation stops, often at its first step in the second functional, once it is predicted to gain under 4 meV more in the first or 8 meV in the second, and that gain is counted. One that runs out of steps may have up to 50 meV left. The size correction (after Kumagai and Oba) uses a static permittivity of 9.6 to 9.8 by axis.", "Aligned by the mean electrostatic potential, HSE06's valence-band top lies 0.25 eV below r²SCAN+rVV10's, and its conduction-band bottom 0.27 eV above r²SCAN+rVV10's, whose gap is 1.00 eV with the supercell's settings. These values leave out spin–orbit coupling, which narrows the ground state's gap by 0.27 eV. The chemical potentials are bounded by the crystal's competing phases, calculated in our DFT code with r²SCAN+rVV10 at 0 K. Any lower form of its own formula is ignored. These energies put the crystal 23 meV per atom above its competing phases of other formulas, which is within the functional's error, so it is taken as level with them, which narrows the chemical potentials' range or fixes them.", "p-type limit: −0.87 eV, counted from the valence-band top into the gap, and so inside the band. Only with the Fermi level there would interstitial Zn (2+) cost nothing. This is with chemical potentials, counted from the elements at 0 K, of −1.07 eV for Zn, 0.00 eV for Te and −0.59 eV for Se, in equilibrium with elemental Te, solid ZnSe from the Materials Project and solid ZnTe from the Materials Project.", "In that growth, with the Fermi level at the valence-band top, the formation energies, in the order in which the donors would pin it, are 1.74 eV for interstitial Zn (2+), 1.90 eV for Te on Zn (2+), 2.09 eV for the Te vacancy (2+), 2.37 eV for Se on Zn (2+), 2.46 eV for the Se vacancy (2+), 3.51 eV for Zn on Te (2+), 1.96 eV for Te on Zn (+, spin 1/2), 3.95 eV for Zn on Se (2+), 2.31 eV for Se on Zn (+, spin 1/2), 2.73 eV for the Te vacancy (+, spin 1/2), 2.97 eV for interstitial Zn (+, spin 1/2), 3.40 eV for the Se vacancy (+, spin 1/2), 3.67 eV for Zn on Te (+, spin 1/2) and 4.32 eV for Zn on Se (+, spin 1/2). Where a defect costs more at a greater charge, by these energies it never takes that charge with the Fermi level in the gap. Interstitial Zn (2+) has 1 Se at 2.49 Å and 3 Te at 2.62 Å.", "n-type limit: −0.10 eV, counted from the conduction-band bottom into the gap, and so inside the band. Only with the Fermi level there would the Zn vacancy (2−) cost nothing. By HSE06's edges that is too near the edge to tell whether n-type doping is hindered. This is with chemical potentials, counted from the elements at 0 K, of 0.00 eV for Zn, −1.07 eV for Te and −1.66 eV for Se, in equilibrium with elemental Zn, solid ZnSe from the Materials Project and solid ZnTe from the Materials Project.", "In that growth, with the Fermi level at the conduction-band bottom, the formation energies, in the order in which the acceptors would pin it, are 0.19 eV for the Zn vacancy (2−), 0.81 eV for the Te vacancy (2−), 2.05 eV for the Te vacancy (3−, spin 1/2), 1.80 eV for Zn on Te (2−), 1.80 eV for the Se vacancy (2−), 1.00 eV for the Zn vacancy (−, spin 1/2), 4.43 eV for Zn on Se (4−), 3.49 eV for Zn on Se (3−, spin 1/2), 1.17 eV for the Te vacancy (−, spin 1/2), 2.39 eV for Zn on Se (2−), 1.63 eV for Zn on Te (−, spin 1/2), 3.91 eV for interstitial Se (2−), 2.15 eV for the Se vacancy (−, spin 1/2), 2.30 eV for Zn on Se (−, spin 1/2), 4.63 eV for interstitial Te (2−), 4.17 eV for interstitial Se (−, spin 1/2) and 4.59 eV for interstitial Te (−, spin 1/2). Where a defect costs more at a greater charge, by these energies it never takes that charge with the Fermi level in the gap. Around the Zn vacancy (2−), its nearest Se (at first 2.43 Å away) moves about 0.15 Å inwards, and its 3 nearest Te (at first 2.56 Å away) move about 0.25 Å inwards.", "Se on Zn (4+), Se on Zn (3+), Te on Zn (4+), Te on Zn (3+), Zn on Se (4+), Zn on Se (3+), Zn on Te (4+) and Zn on Te (3+) are left out, since each doesn't hold that charge here, and takes electrons from the valence band or from distant atoms. Zn on Te (4−) and Zn on Te (3−) are left out, since each doesn't hold that charge here, and gives electrons to the conduction band or to distant atoms. Whether a defect holds a charge was tested only in PBEsol or r²SCAN, so a state that is left out might be held with the Fermi level between r²SCAN's band edge and HSE06's. Both limits lie beyond r²SCAN's own band edges, so such a state could pin the Fermi level sooner. A hole or an electron in a wide orbital that is made of a band's own states is taken to move with that band's edge from r²SCAN to HSE06. The formation energies above include that change, which is 0.25 eV for the Zn vacancy (−, spin 1/2). Far inside a band, a charge state that wasn't calculated can form first. So may one that the defect doesn't hold at the band's edge. Such a limit can therefore be too hopeful, by up to about 1 eV.", "A separate study of Se on Te found a state at a charge of +1 that isn't counted here. In the same growth it would put the p-type limit at −0.39 eV, so the one that is given may be too hopeful."]}, "run_times": {"this_property": ["Our DFT code, r²SCAN single point, 2 runs (8 atoms): 8 s (64 k-points) and 9 s (256 k-points) on 4 vCPUs.", "Our DFT code, r²SCAN single point with band energies, 3 runs (8 atoms): from 7 s (64 k-points, bands at 3 k-points) to 22 s (64 k-points, bands at 48 k-points) on 4 vCPUs, summing to 36 s.", "Our DFT code, HSE06 single point (8 atoms, 100 k-points): 50 s on 16 vCPUs (AMD EPYC).", "Our DFT code, r²SCAN DFPT Γ-point phonons, permittivity and Born charges with their ground state (8 atoms, 128 k-points, 432-point k-mesh for the density and further k-points of its own for the field's response): 63 s on 16 vCPUs (AMD EPYC).", "pydefect, finite-size charge corrections, 114 runs: 2 to 3 s each on 4 vCPUs, summing to 4.9 min.", "Its runs, timed or not, include those on the perfect crystal, and any on an element, but not those behind its hull of competing phases."]}}